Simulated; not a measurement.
{"formula": "Ca2MgIr4Sn3", "space_group": "P-4m2", "property": "Bader charges", "method": {"name": "r²SCAN, with Bader's analysis of the density", "program": "our DFT code", "known_error": "In our tests on over 100 crystals, our DFT code's and VASP's mean charges of an element differed by 0.01 e in the median, and by about 0.3 e at most, in perchlorates, where our DFT code's match a calculation with all the electrons."}, "notes": ["Sites are numbered by element in the order of the structure's list, and are given only where an element's atoms differ by 0.05 e or more.", "A Bader charge is not an oxidation state: in a salt it's usually smaller, and in an alloy it also counts how the atoms share the space.", "Our own script averages the atoms' charges, and gives any maximum of the density on a bond between two like atoms of a non-metal or metalloid to those atoms.", "Electrons between the atoms, as in an electride, count as an atom's unless the density has a maximum there.", "The values leave out spin–orbit coupling."], "structure": {"cell": {"a": 4.305, "c": 11.274}, "sites": [["Ca", "2g", 0, 0.5, 0.2523], ["Mg", "1a", 0, 0, 0], ["Ir", "1c", 0.5, 0.5, 0.5], ["Ir", "1d", 0, 0, 0.5], ["Ir", "2g", 0, 0.5, 0.8614], ["Sn", "1b", 0.5, 0.5, 0], ["Sn", "2g", 0, 0.5, 0.631]], "relaxed_in": "r²SCAN", "starting_structure": "a calculated one from the Alexandria database"}, "values": {"mean_charges_e": {"Ca": 1.46, "Mg": 1.57, "Ir": -1.44, "Sn": 0.43}, "charges_of_unlike_sites_e": {"Ir1": -0.96, "Ir2": -0.97, "Ir3": -1.91, "Sn1": 0.32, "Sn2": 0.48}, "mean_basin_volumes_Å3": {"Ca": 14.2, "Mg": 6.0, "Ir": 28.2, "Sn": 20.6}}, "ground_state": {"method": "r²SCAN", "program": "our DFT code", "energy_above_hull_meV_per_atom": 52, "magnetic_order": "none"}, "run_times": {"this_property": ["Our DFT code, r²SCAN single point with Bader charges (10 atoms, 384 k-points): 40 s on 4 vCPUs (AMD EPYC)."]}}